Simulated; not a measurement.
{"formula": "LiNi2Si", "space_group": "Fm-3m", "property": "optical response and colour of a metal", "method": {"name": "r²SCAN", "program": "dft", "known_error": "In our tests on 21 metals, its reflectance near 633 nm missed the measured one by 4 percentage points in the median, but by 19 to 28 in copper, TiN and AuAl₂, and in an earlier test by 38 in VN."}, "notes": ["The spectrum is that of independent particles, without local fields or spin–orbit coupling. The free electrons' damping isn't calculated, but taken as 0.1 eV. The transitions between bands are smeared by 0.1 eV, and their lifetimes, which would smooth peaks and dips, are left out.", "A reflectance is a flat surface's at normal incidence, and the colour is that of its mirror reflection in daylight. They and ε are means over polarisations. The film is free-standing and has that mean ε, and the sunlight is AM1.5G. The sphere is far smaller than the wavelength, and a value for a range is a mean over photon energy. The dip is the lowest clear local minimum from 390 to 750 nm, and its place is only rough.", "The lowest plasmon is taken as the first energy at which ε₁ rises through zero with an ε₂ under 2, or under 5 if that zero is sharp. The strongest peak of energy loss can lie far higher. Over 8 eV ε₁ often grazes zero, so the plasmon can be many eV wide, and another zero could have counted. Its energy hasn't been tested against measurement."], "structure": {"cell": {"a": 5.486}, "sites": [["Li", "4a", 0, 0, 0], ["Ni", "8c", 0.25, 0.25, 0.25], ["Si", "4b", 0.5, 0.5, 0.5]], "relaxed_in": "r²SCAN", "starting_structure": "a calculated one from the Materials Project"}, "values": {"unscreened_plasma_energy_of_free_electrons_eV": 6.99, "lowest_plasmon_eV": 19.03, "interband_onset_eV": null, "reflectance_percent": {"450 nm": 43, "550 nm": 48, "633 nm": 52, "650 nm": 54}, "permittivity_at_633_nm": {"ε1": -4.0, "ε2": 9.8}, "dip_in_reflectance": {"wavelength_nm": 390, "reflectance_percent": 32}, "interband_ε2": {"0.5 eV": 13, "0.75 eV": 6.5, "1 eV": 7.2, "1.25 eV": 8.7, "1.5 eV": 9.0, "2 eV": 9.3, "3 eV": 6.7, "5 eV": 7.1}, "plasmonic_quality_−ε1/ε2_at_633_nm": 0.41, "colour_CIELAB": {"L*": 75, "a*": 1, "b*": 6, "C*": 7}, "sunlight_absorbed_by_an_opaque_piece_percent": 36, "daylight_through_a_10_nm_film_percent": 41, "absorption_of_a_small_sphere_in_water_um2_per_um3": {"400 to 700 nm": 27, "700 to 1350 nm": 7.0}, "mean_interband_ε2_from_800_to_2500_nm": 8.1}, "ground_state": {"method": "r²SCAN", "program": "dft", "energy_above_hull_meV_per_atom": 0, "magnetic_order": "none"}, "notes_on_the_results": {"notes": ["The mean ε₁ first rises through zero at 2.99 eV, but with an ε₂ of 7.0 that is too damped to count as a plasmon. The lowest zero that is sharp, or has little loss, is the plasmon at 19.03 eV.", "Up to 8 eV, the mean ε₂ of the transitions between bands has local peaks of 9.5 at 2.1 eV, 11 at 4.0 eV and 6.7 at 6.3 eV. It is already over 1 at 0.3 eV, the lowest energy that is looked at, so no onset is given. A clear window, in which it stays under 1 just above the plasmon, is looked for only where the plasmon lies under 5 eV.", "Between 0.5 and 5 eV, a small sphere of it in water absorbs with its most prominent peak at 2.96 eV, where its cross-section for each volume is 37 μm² per μm³ and ε is −0.24 + 7.1i. By 5 eV that cross-section has risen further, to 53. The sphere's plasmon needs ε₁ near −3.5 and a small ε₂."]}, "run_times": {"this_property": ["r²SCAN single point with independent-particle optics (4 atoms, 11×11×11 k-mesh, 25 empty bands): 52 s on 4 vCPUs (AMD EPYC)."]}}